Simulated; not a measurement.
{"formula": "CsPdTe", "space_group": "C2/m", "property": "electric field gradients and quadrupole couplings", "method": {"name": "r²SCAN+rVV10", "program": "our DFT code", "known_error": "In our tests on 74 crystals, 83 quadrupole couplings of various elements lay typically 10% from the measured ones, and within 25% four times in five, though small ones can be far off."}, "notes": ["The gradients are for atoms at rest. Vzz is the tensor's principal value of largest size. A coupling is the size of eQVzz/h, for the isotope's tabulated quadrupole moment Q (Stone, IAEA, INDC(NDS)-0833, 2021).", "Spin–orbit coupling is left out, which can move the gradients at and beside Te. In our tests it moved some heavy elements' by next to nothing, and Bi's in Bi₂Se₃ by over half.", "The gradient at Pd is what is left of large parts that cancel. In our repeats of gradients over 0.3 × 10²¹ V/m² that passed our other checks, our DFT code's and VASP's sizes differed by over a quarter at 3 of 36 sites of Pd and 12 of 55 of Pt."], "caution": "Some of these results are doubtful; see the notes after them.", "values": {"sites": {"Cs": {"Vzz_1e21_V_per_m2": -4.9, "asymmetry": 0.04, "Vzz_axis": "towards a neighbouring Pd", "isotope": "133Cs", "quadrupole_coupling_size_MHz": 0.407, "highest_NQR_line_MHz": 0.087}, "Pd": {"Vzz_1e21_V_per_m2": 4.6, "asymmetry": 0.88, "isotope": "105Pd", "quadrupole_coupling_size_MHz": 73.5, "highest_NQR_line_MHz": 19.8}, "Te": {"Vzz_1e21_V_per_m2": -36.2, "asymmetry": 0.15}}}, "structure": {"cell": {"a": 14.124, "b": 4.632, "c": 6.77, "beta": 107.48}, "sites": [["Cs", "4i", 0.1046, 1, 0.2935], ["Pd", "4i", 0.2085, 1, 0.8954], ["Te", "4i", 0.3731, 1, 0.2206]], "relaxed_in": "r²SCAN+rVV10", "starting_structure": "a calculated one from the Open Quantum Materials Database"}, "ground_state": {"method": "r²SCAN+rVV10", "program": "our DFT code", "energy_above_hull_meV_per_atom": 16, "magnetic_order": "none"}, "notes_on_the_results": {"notes": ["At Pd and Te, a coarser mesh of k-points may change the gradient by up to a quarter, or by 0.04 × 10²¹ V/m² where it is small.", "Where the asymmetry is near 1, Vzz's sign and axis say little.", "The remaining notes are on the crystal's structure and ground state.", "The crystal's relaxation began in space group P-1 with 6 atoms in the primitive cell, and ended within 0.03 Å of the higher symmetry of space group C2/m."]}, "run_times": {"this_property": ["Our DFT code, r²SCAN+rVV10 single point with electric field gradients, 2 runs (6 atoms): 25 s (960 k-points) and 29 s (1,980 k-points) on 16 vCPUs (AMD EPYC)."]}}